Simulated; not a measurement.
{"formula": "Nb6PtCu", "space_group": "Pm-3", "property": "plasma frequency and Fermi velocity", "method": {"name": "r²SCAN", "program": "The DFT code and BoltzTraP2 26.3.1", "known_error": "In our tests on 28 metals, its plasma frequencies missed the measured ones by 13% in the median and were mostly too high, most of all in the magnets Fe and FeSn, at 1.7 and 2.6 times the measured."}, "notes": ["BoltzTraP2 interpolated the bands from 238 irreducible k-points. The sums over the Fermi surface are at 300 K, without spin–orbit coupling. The plasma frequency is Drude's, unscreened. All electrons are taken to have one mean free path λ, which isn't calculated. Correlations that make electrons heavier are left out."], "values": {"plasma_frequency_eV": 3.37, "rms_fermi_velocity_1e5_m_per_s": 2.36, "resistivity_times_mean_free_path_1e-16_ohm_m2": 11.4}, "structure": {"cell": {"a": 5.14}, "sites": [["Nb", "6f", 0.2492, 0, 0.5], ["Pt", "1a", 0, 0, 0], ["Cu", "1b", 0.5, 0.5, 0.5]], "relaxed_in": "r²SCAN", "starting_structure": "a calculated one, made by putting other elements into a structure from the Materials Project or the Crystallography Open Database and relaxing it with the learned potential PET-OMat"}, "ground_state": {"method": "r²SCAN", "program": "dft", "energy_above_hull_meV_per_atom": 41, "magnetic_order": "none"}, "notes_on_the_results": {"notes": ["On their own k-mesh, these sums have 1.32 states per eV and atom at the Fermi level."]}, "run_times": {"this_property": ["r²SCAN single point with band energies, 2 runs (8 atoms, 432 k-points): 12 s (bands at 45 k-points) and 16 s (bands at 90 k-points) on 4 vCPUs (AMD EPYC).", "r²SCAN single point with band energies, 3 runs (8 atoms, 432 k-points): from 11 s (bands at 238 k-points) to 13 s (bands at 320 k-points) on 16 vCPUs (AMD EPYC), summing to 36 s.", "BoltzTraP2, band interpolation and Boltzmann transport, 3 runs (8 atoms, 7 bands): from 5 s (45 irreducible k-points) to 7 s (238 irreducible k-points) on 4 vCPUs (AMD EPYC), summing to 17 s.", "Together these used 13 vCPU-minutes."]}}